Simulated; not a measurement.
{"formula": "V(BF4)F", "space_group": "C2/c", "property": "magnetic ordering temperature, exchange couplings and magnons", "method": {"name": "r²SCAN+U (U = 1 eV on V) fit to collinear orders' energies, with a classical Monte Carlo", "program": "The DFT code and UppASD 6.0.2", "known_error": "On oxides and fluorides with a U it was mostly too low, and came within a quarter of the measured ordering temperature for 7 of 9 in our first test but only 1 of 11 in a second, where it gave 0.1 to 2 times the measured one, and it was far too high for a ferromagnetic iodide."}, "notes": ["These values belong to the calculated collinear order, which may well not be the real one, and another order would have others.", "The couplings are from the energies of collinear orders, with the relaxed crystal held. 16 runs were made, in cells of up to 28 atoms. The k-meshes have 30 to 63 points.", "The model leaves out anisotropy, which can hold a collinear order against a small gain.", "The Curie–Weiss temperature is much rougher than an ordering temperature, and can have the wrong sign where couplings compete.", "A coupling's neighbours are the number of such pairs that an atom of its first site has, on average.", "With the same couplings, quantum spins S would have mean-field and Curie–Weiss temperatures (S + 1)/S times as large as these classical ones.", "With a U the couplings and magnons may still be too strong. Classical spins order too low, which can hide that in the temperature.", "The remaining notes are on the crystal's structure and ground state.", "In our tests on five chlorides and bromides, the gap in r²SCAN with a U was up to 1.5 eV too narrow. We have tested no fluoride, whose gap may be several eV too narrow.", "r²SCAN+U can choose the wrong magnetic order, or give one to a crystal that really has none."], "caution": "Some of these results are doubtful; see the notes after them.", "values": {"neel_temperature_K": null, "mean_field_temperature_K": null, "curie_weiss_temperature_K": -8.7, "model_keeps_the_order": false, "magnon_bandwidth_meV": null, "mean_spins_with_what_they_induce_μB": {"V": 3.0}, "chief_couplings": [{"pair": "V–V", "distance_Å": 3.71, "neighbours": 2, "spins": "opposed", "J_meV": -1.19}, {"pair": "V–V", "distance_Å": 5.3, "neighbours": 4, "spins": "parallel", "J_meV": 0.0}, {"pair": "V–V", "distance_Å": 5.47, "neighbours": 4, "spins": "opposed", "J_meV": 0.01}, {"pair": "V–V", "distance_Å": 6.24, "neighbours": 2, "spins": "opposed", "J_meV": 0.03}, {"pair": "V–V", "distance_Å": 7.02, "neighbours": 2, "spins": "parallel", "J_meV": 0.0}, {"pair": "V–V", "distance_Å": 7.42, "neighbours": 2, "spins": "parallel", "J_meV": 0.01}]}, "structure": {"cell": {"a": 7.015, "b": 7.951, "c": 7.423, "beta": 117.48}, "sites": [["V", "4a", 0, 0, 0], ["B", "4e", 0, 0.3422, 0.25], ["F", "4e", 0, 0.9057, 0.25], ["F", "8f", 0.0793, 0.2409, 0.1451], ["F", "8f", 0.1653, 0.4437, 0.3891]], "relaxed_in": "r²SCAN+U (U = 1 eV on V)", "starting_structure": "a calculated one from the Alexandria database"}, "ground_state": {"method": "r²SCAN+U", "program": "dft", "energy_above_hull_meV_per_atom": 26, "magnetic_order": "antiferromagnetic"}, "notes_on_the_results": {"notes": ["They are fitted to E = −Σ J e·e over pairs of unit vectors, so a positive J favours parallel spins. There are 7 couplings, out to 7.4 Å, which take in those of longer bonds. The fit has no separate term for one bond within that reach. The fit misses the energies by 0.00 meV per spin, where those energies span 2.5 meV per spin. One of the orders lies 0.10 meV per spin below the calculated order.", "All of one atom's couplings add up to: V +2.28 meV. In such a sum each counts as positive where it favours this order. In the model, parallel spins lie 2.3 meV per spin above this order, with the structure held.", "Cooled in UppASD, the model ends in a spiral or canted state, 0.10 meV per spin below this order. That gain is 8.2% of the cooled state's energy. In that state the V–V pairs at 5.47 Å that are opposed in this order have a mean cosine of +0.31, and the V–V pairs at 6.24 Å that are opposed in this order have a mean cosine of +0.81.", "In a classical Monte Carlo (UppASD) the cooled state orders at 1.8 K, against 9.6 K in mean field. Since that state isn't the collinear order that was calculated, neither of its temperatures is given as a value. In one direction its order has next to no stiffness, since its layers or chains are hardly coupled or since couplings cancel, and a lone layer or chain of such spins never quite orders. So the Monte Carlo's figure is only an estimate: the temperature at which the order spreads across the finite sample that was simulated, or across one of its layers. Whether and where the real crystal orders would depend on its anisotropy and on quantum fluctuations, which are left out.", "The remaining notes are on the crystal's structure and ground state.", "In rougher runs, whose k-points may differ, another magnetic order has nearly the lowest one's energy, and a gap in r²SCAN+U that is about 0.4 eV narrower."]}, "run_times": {"this_property": ["r²SCAN+U single point, 15 runs (spin-polarised): from 5 s (14 atoms, 63 k-points) to 14 s (28 atoms, 30 k-points) on 16 vCPUs (AMD EPYC), summing to 2.3 min.", "r²SCAN+U single point (14 atoms, 63 k-points, spin-polarised): 16 s on 4 vCPUs (AMD EPYC).", "UppASD, classical Heisenberg Monte Carlo temperature scan with the model's ground state (2 spins and 16 couplings per cell, supercells of some thousands of spins): 65 s on 16 vCPUs (AMD EPYC).", "Together these used 56 vCPU-minutes."]}}